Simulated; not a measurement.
{"formula": "CaPt2Si2", "space_group": "I4/mmm", "property": "electric field gradients and quadrupole couplings", "method": {"name": "r²SCAN", "program": "our DFT code", "known_error": "In our tests on 74 crystals, 83 quadrupole couplings of various elements lay typically 10% from the measured ones, and within 25% four times in five, though small ones can be far off."}, "notes": ["The gradients are for atoms at rest. Vzz is the tensor's principal value of largest size. A coupling is the size of eQVzz/h, for the isotope's tabulated quadrupole moment Q (Stone, IAEA, INDC(NDS)-0833, 2021). The gradients are calculated with harder PAW data than usual, which can change the gradients at elements other than Pt by about a tenth.", "Spin–orbit coupling is left out, which can move the gradients at and beside Pt. In our tests it moved some heavy elements' by next to nothing, and Bi's in Bi₂Se₃ by over half.", "The gradient at Pt is what is left of large parts that cancel. In our repeats of gradients over 0.3 × 10²¹ V/m² that passed our other checks, our DFT code's and VASP's sizes differed by over a quarter at 3 of 36 sites of Pd and 12 of 55 of Pt."], "caution": "Some of these results are doubtful; see the notes after them.", "values": {"sites": {"Ca": {"Vzz_1e21_V_per_m2": 2.12, "asymmetry": 0.0, "isotope": "43Ca", "quadrupole_coupling_size_MHz": 2.09, "highest_NQR_line_MHz": 0.448}, "Si": {"Vzz_1e21_V_per_m2": -1.72, "asymmetry": 0.0}}}, "structure": {"cell": {"a": 4.217, "c": 10.104}, "sites": [["Ca", "2a", 0, 0, 0], ["Pt", "4e", 0, 0, 0.3649], ["Si", "4d", 0, 0.5, 0.25]], "relaxed_in": "r²SCAN", "starting_structure": "a calculated one from the Open Quantum Materials Database"}, "ground_state": {"method": "r²SCAN", "program": "our DFT code", "energy_above_hull_meV_per_atom": 82, "magnetic_order": "none"}, "notes_on_the_results": {"notes": ["At Pt, a coarser mesh of k-points changes the gradient by 12%.", "By Löwdin's projections, Pt's d orbitals hold 8.97 electrons, and dxy + dx²−y² − (dxz + dyz)/2 − dz² is −0.10, with z along the axis of Vzz. These counts move charge from anions to cations, so they compare only between sites with like neighbours, and to about 0.03 electron. A positive imbalance makes Vzz more positive, but uneven p orbitals, which aren't counted, often outweigh it.", "At Ca and Si, a coarser mesh of k-points may change the gradient by up to a quarter, or by 0.04 × 10²¹ V/m² where it is small.", "The remaining notes are on the crystal's structure and ground state.", "The crystal lies 82 meV per atom above another structure of this formula, one built by analogy with a form of CaPt₂Ge₂, in space group P4/nmm."]}, "run_times": {"this_property": ["Our DFT code, r²SCAN single point with electric field gradients, 2 runs (5 atoms, 800 eV cutoff): 30 s (2,025 k-points) and 44 s (4,608 k-points) on 4 vCPUs (Intel Xeon).", "Our DFT code, r²SCAN single point (5 atoms, 972 k-points): 11 s on 4 vCPUs (Intel Xeon).", "Together these used 5.7 vCPU-minutes."]}}